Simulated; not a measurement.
{"material": "PbHf₀.₇₅Ti₀.₂₅O₃/Ba₀.₅Ca₀.₅Hf₀.₂₅Sn₀.₇₅O₃ on PbHf₀.₇₅Ti₀.₂₅O₃(001)", "family": "junctions of perovskite oxides", "design": {"substrate": "PbHf0.75Ti0.25O3", "face": "001", "first": "PbHf0.75Ti0.25O3", "second": "Ba0.5Ca0.5Hf0.25Sn0.75O3"}, "junction": "PbHf₀.₇₅Ti₀.₂₅O₃/Ba₀.₅Ca₀.₅Hf₀.₂₅Sn₀.₇₅O₃ on PbHf₀.₇₅Ti₀.₂₅O₃(001)", "structure": "perovskite", "substrate": "PbHf₀.₇₅Ti₀.₂₅O₃", "face": "(001)", "method": {"program": "dft", "version": "0.2.0 for most permittivities and relaxations of superlattices", "settings": "PAW at 520 eV. Each layer is relaxed in r²SCAN as a strained bulk crystal. Its band edges are those of a dielectric-dependent hybrid, which is PBE0 with its share of exact exchange set once to the inverse of the layer's electronic permittivity in r²SCAN. r²SCAN adds the shifts from a finer k-mesh and from spin–orbit coupling. The potentials at the atoms of an r²SCAN superlattice line up the two layers, whose middles are held while the interfaces relax, and the barriers are the mean of its two interfaces'."}, "check_against_measurements": {"summary": "The barrier for holes was compared with five measured junctions (Schafranek et al., 2011; Treske et al., 2015; Baniecki et al., 2017; Kim et al., 2019; Hoffmann et al., 2026), which are too few for a verdict. Two of the five are photoemission values that their authors think 0.3 and 0.4 eV too small, and two more junctions were left out since laboratories disagree. Its mean error was 0.58 eV in a value, more than the measured values' mean size of 0.34 eV, and 0.43 eV in a change between two junctions, which beats predicting no change (0.73 eV) only through one of the five. Two barriers calculated as 1.1 eV were measured as 0.16 and 0.30 eV, and one calculated as −0.54 eV as 0.15 eV. HSE06, which hadn't been chosen beforehand, did better on the same five, with 0.37 eV in a value and 0.16 eV in a change. The barrier for electrons did worse than predicting no change, with a mean error of 1.2 eV on six junctions, whose values were derived from valence offsets and gaps, or from tunnelling fits that their authors call underestimates (Kim et al., 2017 and 2019; Cho et al., 2021). Alloys and the gaps are unchecked.", "properties": {"barrier for holes": {"bar": "missed, with too few cases, an error in a change of 0.43 eV, against a bar of 0.35 and 0.73 for predicting no change, and an error in a value of 0.58 eV, against a bar of 0.17", "least_change_taken_as_resolved": "0.75 eV"}}, "failed": {"barrier for electrons": "an error in a change of 0.83 eV, against a bar of 0.13 and 0.27 for predicting no change"}}, "warnings": "An alloy is one small ordered cell, the interfaces are undoped, and the atoms don't vibrate. Whether a layer could be grown, or would relax its strain, separate or take another structure, is untested. Each bulk layer keeps a centre of inversion, so a ferroelectric is calculated unpolarised. The superlattice's free planes can polarise. In five junctions with a titanate, barring their moves in the plane changed the r²SCAN line-up by up to 0.05 eV. Relaxed in the DFT code's r²SCAN, eleven alloys' lattice constants lay from 0.1% below to 0.8% above the interpolated ones, so an alloy's strains can be out by that much. Two B cations in equal amounts are in rock-salt order, whose gap may be far from a random alloy's. The layers share an AO plane at one interface and a BO₂ plane at the other, and the barriers are the mean of the two. Those planes leave no charge even where the cations' valences differ, so any electron gas is left out.", "definitions": "The barrier for electrons is the second layer's conduction edge less the first's, and that for holes is the first's valence edge less the second's. Of the four methods, the last is the result, and the only one that the check against measurements speaks of. The substrate only sets the lattice in the plane. Strain is positive under tension, against a lattice that in an alloy is interpolated linearly between calculated ones.", "barriers_from_the_first_layer_into_the_second_eV": {"r²SCAN": {"electrons": 0.111, "holes": 0.788}, "HSE06": {"electrons": -0.166, "holes": 1.138}, "dielectric-dependent hybrid": {"electrons": 0.104, "holes": 1.516}, "that hybrid with spin–orbit coupling": {"electrons": 0.149, "holes": 1.508}}, "calculated_alignment": "straddling (type I)", "layers": [{"material": "PbHf₀.₇₅Ti₀.₂₅O₃", "is_an_ordered_model_of_an_alloy": true, "strains_along_the_cell_vectors_in_the_plane_percent": [0.0, 0.0], "principal_strains_in_the_plane_percent": [0.0, 0.0], "strain_along_the_growth_percent": 0.2, "mean_bonds_A": {"Hf–O": 2.084, "Ti–O": 1.991}, "mean_B_O_B_angles_degrees": {"in the plane": 162.1, "across the plane": 163.5}, "electronic_permittivity_r2scan": 6.19, "share_of_exact_exchange": 0.162, "orbitals_of_the_edges_r2scan": {"valence": {"O 2p": 0.764, "Pb 6s": 0.23}, "conduction": {"O 2p": 0.017, "Hf 5d": 0.179, "Ti 3d": 0.775, "Pb 6p": 0.026}}, "gap_eV": {"r²SCAN": 2.512, "HSE06": 3.388, "dielectric-dependent hybrid": 3.406, "that hybrid with spin–orbit coupling": 3.374}, "structure_before_relaxing_A": {"symbols": ["O", "O", "O", "O", "O", "O", "O", "O", "O", "O", "O", "O", "Hf", "Hf", "Hf", "Ti", "Pb", "Pb", "Pb", "Pb"], "cell": [[5.751, 0.0, 0.0], [0.0, 5.751, 0.0], [0.0, 0.0, 8.134]], "positions": [[1.293975, 1.581525, -0.203329], [4.169475, 1.293975, 0.203329], [1.581525, 4.457025, -0.203329], [4.457025, 4.169475, 0.203329], [0.28758, 0.0, 2.0335], [2.58792, 2.8755, 2.0335], [1.293975, 1.581525, 4.270329], [4.169475, 1.293975, 3.863671], [1.581525, 4.457025, 4.270329], [4.457025, 4.169475, 3.863671], [-0.28758, 0.0, 6.1005], [3.16308, 2.8755, 6.1005], [0.0, 0.0, 0.0], [2.8755, 2.8755, 0.0], [0.0, 0.0, 4.067], [2.8755, 2.8755, 4.067], [2.8755, 0.0, 2.0335], [0.0, 2.8755, 2.0335], [2.8755, 0.0, 6.1005], [0.0, 2.8755, 6.1005]]}, "structure_after_relaxing_A": {"symbols": ["O", "O", "O", "O", "O", "O", "O", "O", "O", "O", "O", "O", "Hf", "Hf", "Hf", "Ti", "Pb", "Pb", "Pb", "Pb"], "cell": [[5.751, 0.0, 0.0], [0.0, 5.751, 0.0], [0.005349, -0.024129, 8.150595]], "positions": [[1.17837, 1.680431, 7.941182], [4.048, 1.175828, 0.211026], [1.708349, 4.551044, 7.939569], [4.577979, 4.046441, 0.209413], [0.310258, 0.006513, 2.04243], [2.594475, 2.88615, 2.098539], [1.452171, 1.491765, 4.281784], [4.247033, 1.437915, 3.866961], [1.509316, 4.288956, 4.283634], [4.304178, 4.235107, 3.868811], [5.44609, -0.030642, 6.108165], [3.161873, 2.840721, 6.052056], [-0.0, 0.0, 0.0], [2.8755, 2.8755, -0.0], [0.002674, -0.012064, 4.075297], [2.878174, 2.863436, 4.075297], [2.877705, -0.03019, 2.097233], [-0.00402, 2.852731, 2.098021], [2.878644, 0.006061, 6.053362], [0.009369, 2.874141, 6.052574]]}}, {"material": "Ba₀.₅Ca₀.₅Hf₀.₂₅Sn₀.₇₅O₃", "is_an_ordered_model_of_an_alloy": true, "strains_along_the_cell_vectors_in_the_plane_percent": [0.33, 0.33], "principal_strains_in_the_plane_percent": [0.33, 0.33], "strain_along_the_growth_percent": 0.41, "mean_bonds_A": {"Hf–O": 2.077, "Sn–O": 2.069}, "mean_B_O_B_angles_degrees": {"in the plane": 160.1, "across the plane": 157.0}, "electronic_permittivity_r2scan": 4.11, "share_of_exact_exchange": 0.243, "orbitals_of_the_edges_r2scan": {"valence": {"O 2p": 0.989, "Ba 5p": 0.008}, "conduction": {"O 2s": 0.228, "O 2p": 0.2, "Hf 6s": 0.028, "Hf 5d": 0.005, "Sn 5s": 0.422, "Ba 5s": 0.006, "Ba 6s": 0.057, "Ca 4s": 0.047}}, "gap_eV": {"r²SCAN": 3.41, "HSE06": 4.36, "dielectric-dependent hybrid": 5.026, "that hybrid with spin–orbit coupling": 5.031}, "structure_before_relaxing_A": {"symbols": ["O", "O", "O", "O", "O", "O", "O", "O", "O", "O", "O", "O", "Hf", "Sn", "Sn", "Sn", "Ba", "Ca", "Ba", "Ca"], "cell": [[5.751, 0.0, 0.0], [0.0, 5.751, 0.0], [0.0, 0.0, 8.089921]], "positions": [[1.293975, 1.581525, -0.202255], [4.169475, 1.293975, 0.202255], [1.581525, 4.457025, -0.202255], [4.457025, 4.169475, 0.202255], [0.28754, 0.0, 2.02248], [2.58796, 2.8755, 2.02248], [1.293975, 1.581525, 4.247215], [4.169475, 1.293975, 3.842706], [1.581525, 4.457025, 4.247215], [4.457025, 4.169475, 3.842706], [-0.28754, 0.0, 6.067441], [3.16304, 2.8755, 6.067441], [0.0, 0.0, 0.0], [2.8755, 2.8755, 0.0], [0.0, 0.0, 4.044961], [2.8755, 2.8755, 4.044961], [2.8755, 0.0, 2.02248], [0.0, 2.8755, 2.02248], [2.8755, 0.0, 6.067441], [0.0, 2.8755, 6.067441]]}, "structure_after_relaxing_A": {"symbols": ["O", "O", "O", "O", "O", "O", "O", "O", "O", "O", "O", "O", "Hf", "Sn", "Sn", "Sn", "Ba", "Ca", "Ba", "Ca"], "cell": [[5.751, 0.0, 0.0], [0.0, 5.751, 0.0], [0.000527, 0.019721, 8.138841]], "positions": [[1.232101, 1.676626, 7.777128], [4.153788, 1.28893, 0.091122], [1.597738, 4.48179, 8.047719], [4.519425, 4.094094, 0.361713], [0.224681, 0.298581, 2.047248], [2.433818, 2.75557, 2.044135], [1.213198, 1.674925, 4.443622], [4.166633, 1.304239, 3.953886], [1.584893, 4.466481, 4.184955], [4.538329, 4.095796, 3.695219], [5.526846, -0.278861, 6.091593], [3.317709, 3.015151, 6.094706], [0.0, 0.0, 0.0], [2.8755, 2.8755, 0.0], [0.000263, 0.00986, 4.069421], [2.875763, 2.88536, 4.069421], [2.905284, -0.074644, 2.043291], [0.022142, 2.744523, 2.066279], [2.846242, 0.094365, 6.09555], [-0.021615, 3.026198, 6.072562]]}}], "superlattice": {"thicknesses_A": {"Ba₀.₅Ca₀.₅Hf₀.₂₅Sn₀.₇₅O₃": 22.4, "PbHf₀.₇₅Ti₀.₂₅O₃": 26.5}, "atoms_held": [1, 3, 6, 8, 11, 14, 17, 20, 23, 26, 29, 31, 34, 36, 39, 42, 45, 48, 51, 53, 56, 59, 63, 66, 70, 73, 76, 79, 82, 85, 89, 92, 95, 98, 102, 105, 108, 111, 115, 118], "structure_before_relaxing_A": {"symbols": ["O", "O", "O", "O", "O", "O", "O", "O", "O", "O", "O", "O", "O", "O", "O", "O", "O", "O", "O", "O", "O", "O", "O", "O", "O", "O", "O", "O", "O", "O", "O", "O", "O", "Hf", "Hf", "Hf", "Sn", "Sn", "Sn", "Sn", "Sn", "Sn", "Sn", "Sn", "Ba", "Ba", "Ba", "Ca", "Ca", "Ca", "Ba", "Ba", "Ca", "Ca", "Ca", "O", "O", "O", "O", "O", "O", "O", "O", "O", "O", "O", "O", "O", "O", "O", "O", "O", "O", "O", "O", "O", "O", "O", "O", "O", "O", "O", "O", "O", "O", "O", "O", "O", "O", "O", "O", "O", "O", "O", "Hf", "Hf", "Hf", "Hf", "Hf", "Hf", "Hf", "Hf", "Hf", "Hf", "Ti", "Ti", "Ti", "Pb", "Pb", "Pb", "Pb", "Pb", "Pb", "Pb", "Pb", "Pb", "Pb", "Pb", "Pb", "Pb"], "cell": [[5.751, 0.0, 0.0], [0.0, 5.751, 0.0], [0.018833, -0.024187, 48.871246]], "positions": [[1.250408, 1.632719, 48.509533], [1.232101, 1.676626, 7.777128], [1.232628, 1.696347, 15.915969], [4.154315, 1.308651, 8.229963], [4.154842, 1.328372, 16.368804], [1.616045, 4.437883, 48.780124], [1.597738, 4.48179, 8.047719], [1.598265, 4.501511, 16.18656], [4.519952, 4.113815, 8.500554], [4.520479, 4.133536, 16.639395], [0.224681, 0.298581, 2.047248], [0.225208, 0.318302, 10.186089], [0.225735, 0.338023, 18.32493], [2.433818, 2.75557, 2.044135], [2.434345, 2.775291, 10.182976], [2.434872, 2.795012, 18.321817], [1.213198, 1.674925, 4.443622], [1.213725, 1.694646, 12.582463], [1.214252, 1.714367, 20.721304], [4.166633, 1.304239, 3.953886], [4.16716, 1.32396, 12.092727], [4.167687, 1.343681, 20.231568], [1.584893, 4.466481, 4.184955], [1.58542, 4.486202, 12.323796], [1.585947, 4.505923, 20.462637], [4.538329, 4.095796, 3.695219], [4.538856, 4.115517, 11.83406], [4.539383, 4.135238, 19.972901], [5.526846, 5.472139, 6.091593], [5.527373, 5.49186, 14.230434], [3.317709, 3.015151, 6.094706], [3.318236, 3.034872, 14.233547], [3.318763, 3.054593, 22.372388], [0.0, 0.0, -0.0], [5.751527, 0.019721, 8.138841], [5.752054, 0.039442, 16.277682], [2.876027, 2.895221, 8.138841], [2.876554, 2.914942, 16.277682], [5.751263, 0.00986, 4.069421], [5.75179, 0.029581, 12.208262], [5.752317, 0.049302, 20.347103], [2.875763, 2.88536, 4.069421], [2.87629, 2.905081, 12.208262], [2.876817, 2.924802, 20.347103], [2.905284, 5.676356, 2.043291], [2.905811, 5.696077, 10.182132], [2.906338, 5.715798, 18.320973], [0.022142, 2.744523, 2.066279], [0.022669, 2.764244, 10.20512], [0.023196, 2.783965, 18.343961], [2.846242, 0.094365, 6.09555], [2.846769, 0.114086, 14.234391], [5.729385, 3.026198, 6.072562], [5.729912, 3.045919, 14.211403], [5.730439, 3.06564, 22.350244], [1.175808, 1.75276, 24.210049], [1.181157, 1.728631, 32.360644], [1.186506, 1.704502, 40.511239], [4.050787, 1.224028, 24.630488], [4.056136, 1.199899, 32.781083], [4.061485, 1.17577, 40.931678], [4.048, 1.175828, 0.211026], [1.705787, 4.623373, 24.208436], [1.711136, 4.599244, 32.359031], [1.716485, 4.575115, 40.509626], [4.580766, 4.094641, 24.628875], [4.586115, 4.070512, 32.77947], [4.591464, 4.046383, 40.930065], [4.577979, 4.046441, 0.209413], [0.313045, 0.054713, 26.461892], [0.318394, 0.030584, 34.612487], [0.323743, 0.006455, 42.763082], [2.597262, 2.93435, 26.518001], [2.602611, 2.910221, 34.668596], [2.60796, 2.886092, 42.819191], [1.454958, 1.539965, 28.701246], [1.460307, 1.515836, 36.851841], [1.465656, 1.491707, 45.002436], [4.24982, 1.486115, 28.286423], [4.255169, 1.461986, 36.437018], [4.260518, 1.437857, 44.587613], [1.512103, 4.337156, 28.703096], [1.517452, 4.313027, 36.853691], [1.522801, 4.288898, 45.004286], [4.306965, 4.283307, 28.288273], [4.312314, 4.259178, 36.438868], [4.317663, 4.235049, 44.589463], [5.443528, 0.041687, 22.377032], [5.448877, 0.017558, 30.527627], [5.454226, -0.006571, 38.678222], [5.459575, 5.7203, 46.828817], [3.16466, 2.888921, 30.471518], [3.170009, 2.864792, 38.622113], [3.175358, 2.840663, 46.772708], [5.753787, 0.0482, 24.419462], [5.759136, 0.024071, 32.570057], [5.764485, -5.8e-05, 40.720652], [2.878287, 2.9237, 24.419462], [2.883636, 2.899571, 32.570057], [2.888985, 2.875442, 40.720652], [2.8755, 2.8755, 0.0], [5.756461, 0.036136, 28.494759], [5.76181, 0.012007, 36.645354], [5.767159, -0.012122, 44.795949], [2.880961, 2.911636, 28.494759], [2.88631, 2.887507, 36.645354], [2.891659, 2.863378, 44.795949], [2.880492, 0.01801, 26.516695], [2.885841, -0.006119, 34.66729], [2.89119, 5.720752, 42.817885], [5.749767, 2.900931, 26.517483], [5.755116, 2.876802, 34.668078], [5.760465, 2.852673, 42.818673], [2.876082, 0.07839, 22.322229], [2.881431, 0.054261, 30.472824], [2.88678, 0.030132, 38.623419], [2.892129, 0.006003, 46.774014], [0.012156, 2.922341, 30.472036], [0.017505, 2.898212, 38.622631], [0.022854, 2.874083, 46.773226]]}, "structure_after_relaxing_A": {"symbols": ["O", "O", "O", "O", "O", "O", "O", "O", "O", "O", "O", "O", "O", "O", "O", "O", "O", "O", "O", "O", "O", "O", "O", "O", "O", "O", "O", "O", "O", "O", "O", "O", "O", "Hf", "Hf", "Hf", "Sn", "Sn", "Sn", "Sn", "Sn", "Sn", "Sn", "Sn", "Ba", "Ba", "Ba", "Ca", "Ca", "Ca", "Ba", "Ba", "Ca", "Ca", "Ca", "O", "O", "O", "O", "O", "O", "O", "O", "O", "O", "O", "O", "O", "O", "O", "O", "O", "O", "O", "O", "O", "O", "O", "O", "O", "O", "O", "O", "O", "O", "O", "O", "O", "O", "O", "O", "O", "O", "O", "Hf", "Hf", "Hf", "Hf", "Hf", "Hf", "Hf", "Hf", "Hf", "Hf", "Ti", "Ti", "Ti", "Pb", "Pb", "Pb", "Pb", "Pb", "Pb", "Pb", "Pb", "Pb", "Pb", "Pb", "Pb", "Pb"], "cell": [[5.751, 0.0, 0.0], [0.0, 5.751, 0.0], [0.018833, -0.024187, 48.871246]], "positions": [[1.247713, 1.623623, 48.695507], [1.232101, 1.676626, 7.777128], [1.228399, 1.695194, 15.926417], [4.154315, 1.308651, 8.229963], [4.157727, 1.327941, 16.39558], [1.684879, 4.493293, 48.748915], [1.597738, 4.48179, 8.047719], [1.599405, 4.498028, 16.177818], [4.519952, 4.113815, 8.500554], [4.518386, 4.128708, 16.630874], [0.189433, 0.31801, 2.066451], [0.225208, 0.318302, 10.186089], [0.238665, 0.305642, 18.329168], [2.511947, 2.768467, 2.056957], [2.434345, 2.775291, 10.182976], [2.422757, 2.820451, 18.332851], [1.209691, 1.690957, 4.431829], [1.213725, 1.694646, 12.582463], [1.193927, 1.728813, 20.694987], [4.161165, 1.299408, 3.999446], [4.16716, 1.32396, 12.092727], [4.155884, 1.311177, 20.236869], [1.589833, 4.472403, 4.16056], [1.58542, 4.486202, 12.323796], [1.648981, 4.545561, 20.569951], [4.555984, 4.092016, 3.732614], [4.538856, 4.115517, 11.83406], [4.59295, 4.084776, 19.957451], [5.53845, 5.471597, 6.098521], [5.527373, 5.49186, 14.230434], [3.311654, 3.026797, 6.104914], [3.318236, 3.034872, 14.233547], [3.311374, 3.09719, 22.361584], [0.02017, -0.029055, 0.010769], [5.751527, 0.019721, 8.138841], [5.753352, 0.027054, 16.281092], [2.876027, 2.895221, 8.138841], [2.873915, 2.91071, 16.281712], [5.750842, 0.013644, 4.080892], [5.75179, 0.029581, 12.208262], [5.76056, 0.042094, 20.356797], [2.891639, 2.894196, 4.083081], [2.87629, 2.905081, 12.208262], [2.884242, 2.89787, 20.359805], [2.917271, 5.698943, 2.045015], [2.905811, 5.696077, 10.182132], [2.913473, 5.694763, 18.345145], [0.103958, 2.749903, 2.138992], [0.022669, 2.764244, 10.20512], [0.012073, 2.748466, 18.311069], [2.843442, 0.094365, 6.098213], [2.846769, 0.114086, 14.234391], [5.722974, 3.026362, 6.076048], [5.729912, 3.045919, 14.211403], [5.705053, 3.076458, 22.270247], [1.146414, 1.78971, 23.984654], [1.181157, 1.728631, 32.360644], [1.168321, 1.706002, 40.523866], [4.081368, 1.270178, 24.568777], [4.056136, 1.199899, 32.781083], [4.01039, 1.127732, 40.843813], [4.0732, 1.186718, -0.010485], [1.701185, 4.630556, 24.265451], [1.711136, 4.599244, 32.359031], [1.694332, 4.549293, 40.557087], [4.539537, 4.148086, 24.663111], [4.586115, 4.070512, 32.77947], [4.599652, 4.02151, 40.898314], [4.589233, 4.038535, 0.438208], [0.336822, 0.133469, 26.424463], [0.318394, 0.030584, 34.612487], [0.161168, 0.145612, 42.765487], [2.664252, 2.980703, 26.500227], [2.602611, 2.910221, 34.668596], [2.627484, 2.676779, 42.808647], [1.48186, 1.594545, 28.695119], [1.460307, 1.515836, 36.851841], [1.3697, 1.466133, 45.013787], [4.302887, 1.557993, 28.332886], [4.255169, 1.461986, 36.437018], [4.160825, 1.349116, 44.715899], [1.583908, 4.417894, 28.633394], [1.517452, 4.313027, 36.853691], [1.446931, 4.20332, 44.848032], [4.374362, 4.314608, 28.22605], [4.312314, 4.259178, 36.438868], [4.265162, 4.197061, 44.600219], [5.443626, -0.255724, 22.349052], [5.515855, 0.000353, 30.50974], [5.454226, -0.006571, 38.678222], [5.475275, 5.603869, 46.841376], [3.179513, 3.049892, 30.462879], [3.170009, 2.864792, 38.622113], [2.96198, 2.844109, 46.76213], [5.748903, 0.083499, 24.383412], [5.759136, 0.024071, 32.570057], [5.759327, -0.019763, 40.715263], [2.842875, 2.891011, 24.389361], [2.883636, 2.899571, 32.570057], [2.916262, 2.886624, 40.696289], [2.936519, 2.893731, 0.004841], [5.75571, 0.043707, 28.464192], [5.76181, 0.012007, 36.645354], [5.791733, -0.056264, 44.809142], [2.847262, 2.838206, 28.470431], [2.88631, 2.887507, 36.645354], [2.963782, 2.916767, 44.793415], [2.841025, -0.201738, 26.477089], [2.885841, -0.006119, 34.66729], [2.957711, 5.918491, 42.811555], [5.592073, 2.923884, 26.493382], [5.755116, 2.876802, 34.668078], [5.933491, 2.763491, 42.815795], [2.871181, 0.008184, 22.390469], [2.860562, -0.150131, 30.447652], [2.88678, 0.030132, 38.623419], [3.007352, 0.198751, 46.778729], [-0.045184, 2.903436, 30.468682], [0.017505, 2.898212, 38.622631], [0.313828, 2.834908, 46.777521]]}}, "run_times": ["r²SCAN relaxation of a strained layer in the DFT code, 4 runs (20 atoms): 48 to 140 s each on 16 vCPUs (AMD EPYC, Intel Xeon).", "r²SCAN bands and permittivity of a strained layer in the DFT code, 2 runs (20 atoms): 222 to 233 s each on 16 vCPUs (AMD EPYC, Intel Xeon).", "r²SCAN, HSE06, dielectric-dependent hybrid and spin–orbit levels of a strained layer in the DFT code, 2 runs (20 atoms): 235 to 284 s each on 16 vCPUs (AMD EPYC, Intel Xeon).", "r²SCAN relaxation of the superlattice (120 atoms): 356 s on 16 vCPUs (AMD EPYC)."]}